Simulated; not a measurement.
{"formula": "YbZn2(PO4)2", "space_group": "P-1", "property": "orbital make-up of the electronic states", "method": {"name": "r²SCAN, with Löwdin's projections of the states", "program": "our DFT code", "known_error": "In our tests on 61 crystals, our DFT code and VASP agreed within 0.05 eV on a centre and 1 point on a share nine times in ten, but another choice of orbitals often changes a share by 10 to 60% of itself, and typically moves a centre by 0.1 eV, or by 0.3 for an early metal's d and 0.7 for a metal's p."}, "notes": ["Our DFT code projects the states on free atoms' orbitals, made orthogonal by Löwdin's method, and our own script averages over energy, so counts and shares are approximate.", "A shell's centre is the mean energy of the middle 80% of its filled states, over all its element's atoms, and its marks are the means around their 10% and 90% points. Its count includes its share of the bonds, so a formally empty shell has one too.", "In our tests against measurement (in arXiv:1505.05245 and arXiv:2007.11150), r²SCAN put the d states of Zn and Cd 1.6 to 3.2 eV too high.", "Energies are from the Fermi level, and states are counted down to −12 eV, or −17 for Zn 3d. A shell may have gaps between its marks, so its centre is a mean and needn't be a level. Weight in a distant band can pull a mark far out, and the centre too.", "Densities of states are of both spins, and are converged to about 5%, except beside narrow peaks and in dips. Those at the Fermi level are averaged over about 0.1 eV, so beside a steep edge they take in its tail.", "The rest of the states lies in shells that aren't named, such as most elements' outer s, or in no orbital, as between the atoms. Most metals' empty p shells aren't projected on, so their neighbours' counts and shares take in part of that weight.", "The d shell of Yb is wide enough to take in part of the neighbours' states, so its weight in the filled states and at the Fermi level can be too high.", "These states are calculated without spin–orbit coupling, which would split Yb 4f.", "The remaining notes are on the crystal's structure and ground state.", "r²SCAN binds trivalent Yb too weakly, by about 0.6 eV for each Yb atom beyond its usual error, and divalent YbCl₂ by 0.4, in our tests against measurement.", "r²SCAN can give a metal moments that are too large, or that the real one lacks, and can choose the wrong order."], "caution": "Some of these results are doubtful; see the notes after them.", "structure": {"cell": {"a": 4.958, "b": 8.414, "c": 9.045, "alpha": 113.79, "beta": 102.36, "gamma": 94.32}, "sites": [["Yb", "2i", 0.222, 0.2323, 0.0542], ["Zn", "2i", 0.1581, 0.4159, 0.7087], ["Zn", "2i", 0.3866, 0.1134, 0.4162], ["P", "2i", 0.1128, 0.7806, 0.6965], ["P", "2i", 0.3162, 0.7083, 0.1793], ["O", "2i", -0.0106, 0.6143, 0.7088], ["O", "2i", 0.006, 0.3298, 0.8504], ["O", "2i", 0.048, 0.9399, 0.8348], ["O", "2i", 0.054, 0.2227, 0.4736], ["O", "2i", 0.3761, 0.7558, 0.0437], ["O", "2i", 0.4278, 0.7865, 0.7058], ["O", "2i", 0.4402, 0.8682, 0.3549], ["O", "2i", 0.4397, 0.5499, 0.1928]], "relaxed_in": "r²SCAN", "starting_structure": "a guess, made by putting other elements into another crystal's structure, and relaxing or resizing it with learned potentials"}, "values": {"filled_shells": {"Yb 5d": {"electrons_per_atom": 0.8, "centre_eV": -8.07, "lower_mark_eV": -10.7, "upper_mark_eV": -5.7}, "Yb 4f": {"electrons_per_atom": 13.8, "centre_eV": -0.34, "lower_mark_eV": -0.5, "upper_mark_eV": -0.1}, "Zn 3d": {"electrons_per_atom": 9.9, "centre_eV": -9.05, "lower_mark_eV": -10.6, "upper_mark_eV": -7.0}, "P 3p": {"electrons_per_atom": 1.0, "centre_eV": -10.04, "lower_mark_eV": -11.3, "upper_mark_eV": -7.5}, "O 2p": {"electrons_per_atom": 4.8, "centre_eV": -7.65, "lower_mark_eV": -10.8, "upper_mark_eV": -5.5}}, "states_at_the_fermi_level_per_eV_per_atom": null, "mean_states_per_eV_per_atom_in_ranges_from_the_fermi_level": {"−1.5 to 0 eV": 0.72, "−0.3 to 0 eV": 1.07, "0 to 0.3 eV": 0.084, "0 to 1.5 eV": 0.077}, "shares_at_the_fermi_level_percent": {"Yb 4f": 92, "O 2p": 1, "the rest": 7}, "states_at_the_fermi_level_per_eV_per_atom_of_its_element": null}, "ground_state": {"method": "r²SCAN", "program": "our DFT code", "energy_above_hull_meV_per_atom": 33, "magnetic_order": "ferromagnetic", "kind_of_order_is_decided_in_this_method": false}, "notes_on_the_results": {"notes": ["What a shell has below the lowest energy that is counted, as in the 2s bands of N, O and F, is left out, so its count can be short. That limit may run through a band here, so the marks and centres of P 3p and O 2p may depend on it.", "No value is given for the states at the Fermi level, since the states vary too steeply with energy there for an average to describe them.", "Within 1.5 eV of the Fermi level the density of states, per eV and atom and averaged over about 0.1 eV, is highest (3.42) at −0.40 eV. It stays above half of that from −0.47 to −0.23 eV. Unaveraged, it is under 0.002, as in a gap or a very light band, from about −5.04 to −0.59 eV.", "The remaining notes are on the crystal's structure and ground state.", "The magnetic order is undecided, since the lowest states are too close to rank with confidence.", "r²SCAN puts ytterbium's filled 4f states too high, which often closes a gap, and then makes its magnetic order unreliable. In that functional the crystal's electrons nearly fill whole bands, so the real one may well be a semiconductor.", "Spin–orbit coupling takes the ground state's largest spin moment from 0.17 to 0.11 μB.", "Its moment on Yb probably comes from its 4f states lying too high, since divalent Yb has none."]}, "run_times": {"this_property": ["Our DFT code, r²SCAN single point with density of states (26 atoms, 200 k-points, 1,134-point k-mesh for the density of states, spin-polarised): 10 min on 16 vCPUs (Intel Xeon)."]}}